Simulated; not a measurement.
{"material": "La₀.₅Y₀.₅LuO₃/BaHf₀.₅Ti₀.₅O₃ on BaHf₀.₅Ti₀.₅O₃(001)", "family": "junctions of perovskite oxides", "design": {"substrate": "BaHf0.5Ti0.5O3", "face": "001", "first": "La0.5Y0.5LuO3", "second": "BaHf0.5Ti0.5O3"}, "junction": "La₀.₅Y₀.₅LuO₃/BaHf₀.₅Ti₀.₅O₃ on BaHf₀.₅Ti₀.₅O₃(001)", "structure": "perovskite", "substrate": "BaHf₀.₅Ti₀.₅O₃", "face": "(001)", "method": {"program": "dft", "version": "0.2.0 for most permittivities and relaxations of superlattices", "settings": "PAW at 520 eV. Each layer is relaxed in r²SCAN as a strained bulk crystal. Its band edges are those of a dielectric-dependent hybrid, which is PBE0 with its share of exact exchange set once to the inverse of the layer's electronic permittivity in r²SCAN. r²SCAN adds the shifts from a finer k-mesh and from spin–orbit coupling. The potentials at the atoms of an r²SCAN superlattice line up the two layers, whose middles are held while the interfaces relax, and the barriers are the mean of its two interfaces'."}, "check_against_measurements": {"summary": "The barrier for holes was compared with five measured junctions (Schafranek et al., 2011; Treske et al., 2015; Baniecki et al., 2017; Kim et al., 2019; Hoffmann et al., 2026), which are too few for a verdict. Two of the five are photoemission values that their authors think 0.3 and 0.4 eV too small, and two more junctions were left out since laboratories disagree. Its mean error was 0.58 eV in a value, more than the measured values' mean size of 0.34 eV, and 0.43 eV in a change between two junctions, which beats predicting no change (0.73 eV) only through one of the five. Two barriers calculated as 1.1 eV were measured as 0.16 and 0.30 eV, and one calculated as −0.54 eV as 0.15 eV. HSE06, which hadn't been chosen beforehand, did better on the same five, with 0.37 eV in a value and 0.16 eV in a change. The barrier for electrons did worse than predicting no change, with a mean error of 1.2 eV on six junctions, whose values were derived from valence offsets and gaps, or from tunnelling fits that their authors call underestimates (Kim et al., 2017 and 2019; Cho et al., 2021). Alloys and the gaps are unchecked.", "properties": {"barrier for holes": {"bar": "missed, with too few cases, an error in a change of 0.43 eV, against a bar of 0.35 and 0.73 for predicting no change, and an error in a value of 0.58 eV, against a bar of 0.17", "least_change_taken_as_resolved": "0.75 eV"}}, "failed": {"barrier for electrons": "an error in a change of 0.83 eV, against a bar of 0.13 and 0.27 for predicting no change"}}, "warnings": "An alloy is one small ordered cell, the interfaces are undoped, and the atoms don't vibrate. Whether a layer could be grown, or would relax its strain, separate or take another structure, is untested. Each bulk layer keeps a centre of inversion, so a ferroelectric is calculated unpolarised. The superlattice's free planes can polarise. In five junctions with a titanate, barring their moves in the plane changed the r²SCAN line-up by up to 0.05 eV. Relaxed in the DFT code's r²SCAN, eleven alloys' lattice constants lay from 0.1% below to 0.8% above the interpolated ones, so an alloy's strains can be out by that much. Two B cations in equal amounts are in rock-salt order, whose gap may be far from a random alloy's. The layers share an AO plane at one interface and a BO₂ plane at the other, and the barriers are the mean of the two. Those planes leave no charge even where the cations' valences differ, so any electron gas is left out.", "definitions": "The barrier for electrons is the second layer's conduction edge less the first's, and that for holes is the first's valence edge less the second's. Of the four methods, the last is the result, and the only one that the check against measurements speaks of. The substrate only sets the lattice in the plane. Strain is positive under tension, against a lattice that in an alloy is interpolated linearly between calculated ones.", "barriers_from_the_first_layer_into_the_second_eV": {"r²SCAN": {"electrons": -2.719, "holes": 0.882}, "HSE06": {"electrons": -2.688, "holes": 0.606}, "dielectric-dependent hybrid": {"electrons": -2.797, "holes": 0.402}, "that hybrid with spin–orbit coupling": {"electrons": -2.811, "holes": 0.598}}, "calculated_alignment": "staggered (type II)", "layers": [{"material": "La₀.₅Y₀.₅LuO₃", "is_an_ordered_model_of_an_alloy": true, "strains_along_the_cell_vectors_in_the_plane_percent": [-0.96, -0.96], "principal_strains_in_the_plane_percent": [-0.96, -0.96], "strain_along_the_growth_percent": 1.45, "mean_bonds_A": {"Lu–O": 2.205}, "warning": "The spin–orbit shift of a valence edge with Lu 4f in it is r²SCAN's, and is too large. In LaLuO₃ the DFT code gives 0.21 eV in r²SCAN, and 0.04 eV in the hybrid itself.", "mean_B_O_B_angles_degrees": {"in the plane": 139.2, "across the plane": 136.5}, "electronic_permittivity_r2scan": 4.25, "share_of_exact_exchange": 0.235, "orbitals_of_the_edges_r2scan": {"valence": {"O 2p": 0.717, "Lu 5p": 0.008, "Lu 4f": 0.272}, "conduction": {"O 2s": 0.005, "O 2p": 0.047, "Lu 5d": 0.277, "La 5d": 0.172, "La 4f": 0.417, "Y 4d": 0.082}}, "gap_eV": {"r²SCAN": 4.728, "HSE06": 6.064, "dielectric-dependent hybrid": 6.642, "that hybrid with spin–orbit coupling": 6.43}, "structure_before_relaxing_A": {"symbols": ["O", "O", "O", "O", "O", "O", "O", "O", "O", "O", "O", "O", "Lu", "Lu", "Lu", "Lu", "La", "Y", "La", "Y"], "cell": [[5.778, 0.0, 0.0], [0.0, 5.778, 0.0], [0.0, 0.0, 8.298888]], "positions": [[1.30005, 1.58895, -0.20746], [4.18905, 1.30005, 0.20746], [1.58895, 4.47795, -0.20746], [4.47795, 4.18905, 0.20746], [0.288917, 0.0, 2.074722], [2.600083, 2.889, 2.074722], [1.30005, 1.58895, 4.356904], [4.18905, 1.30005, 3.941984], [1.58895, 4.47795, 4.356904], [4.47795, 4.18905, 3.941984], [-0.288917, 0.0, 6.224166], [3.177917, 2.889, 6.224166], [0.0, 0.0, 0.0], [2.889, 2.889, 0.0], [0.0, 0.0, 4.149444], [2.889, 2.889, 4.149444], [2.889, 0.0, 2.074722], [0.0, 2.889, 2.074722], [2.889, 0.0, 6.224166], [0.0, 2.889, 6.224166]]}, "structure_after_relaxing_A": {"symbols": ["O", "O", "O", "O", "O", "O", "O", "O", "O", "O", "O", "O", "Lu", "Lu", "Lu", "Lu", "La", "Y", "La", "Y"], "cell": [[5.778, 0.0, 0.0], [0.0, 5.778, 0.0], [0.0, 0.0, 8.37047]], "positions": [[1.096182, 1.799883, 7.737267], [4.009931, 1.124653, 0.551601], [1.768069, 4.653347, 7.818869], [4.681818, 3.978117, 0.633204], [0.670551, 0.419613, 2.092618], [2.052631, 3.161462, 2.092618], [1.096182, 1.799883, 4.818439], [4.009931, 1.124653, 3.633634], [1.768069, 4.653347, 4.736837], [4.681818, 3.978117, 3.552032], [5.107449, -0.419613, 6.277853], [3.725369, 2.616538, 6.277853], [0.0, 0.0, -0.0], [2.889, 2.889, -0.0], [0.0, 0.0, 4.185235], [2.889, 2.889, 4.185235], [2.955914, -0.280979, 2.092618], [-0.113065, 2.605431, 2.092618], [2.822086, 0.280979, 6.277853], [0.113065, 3.172569, 6.277853]]}}, {"material": "BaHf₀.₅Ti₀.₅O₃", "is_an_ordered_model_of_an_alloy": true, "strains_along_the_cell_vectors_in_the_plane_percent": [0.0, 0.0], "principal_strains_in_the_plane_percent": [0.0, 0.0], "strain_along_the_growth_percent": -0.14, "mean_bonds_A": {"Hf–O": 2.094, "Ti–O": 1.99}, "mean_B_O_B_angles_degrees": {"in the plane": 180.0, "across the plane": 180.0}, "electronic_permittivity_r2scan": 5.04, "share_of_exact_exchange": 0.198, "orbitals_of_the_edges_r2scan": {"valence": {"O 2p": 1.0}, "conduction": {"O 2p": 0.021, "Hf 5d": 0.252, "Ti 3d": 0.725}}, "gap_eV": {"r²SCAN": 2.891, "HSE06": 3.982, "dielectric-dependent hybrid": 4.246, "that hybrid with spin–orbit coupling": 4.217}, "structure_before_relaxing_A": {"symbols": ["O", "O", "O", "O", "O", "O", "O", "O", "O", "O", "O", "O", "Hf", "Ti", "Ti", "Hf", "Ba", "Ba", "Ba", "Ba"], "cell": [[5.778, 0.0, 0.0], [0.0, 5.778, 0.0], [0.0, 0.0, 8.171]], "positions": [[1.30005, 1.58895, -0.204283], [4.18905, 1.30005, 0.204283], [1.58895, 4.47795, -0.204283], [4.47795, 4.18905, 0.204283], [0.288888, 0.0, 2.04275], [2.600112, 2.889, 2.04275], [1.30005, 1.58895, 4.289783], [4.18905, 1.30005, 3.881217], [1.58895, 4.47795, 4.289783], [4.47795, 4.18905, 3.881217], [-0.288888, 0.0, 6.12825], [3.177888, 2.889, 6.12825], [0.0, 0.0, 0.0], [2.889, 2.889, 0.0], [0.0, 0.0, 4.0855], [2.889, 2.889, 4.0855], [2.889, 0.0, 2.04275], [0.0, 2.889, 2.04275], [2.889, 0.0, 6.12825], [0.0, 2.889, 6.12825]]}, "structure_after_relaxing_A": {"symbols": ["O", "O", "O", "O", "O", "O", "O", "O", "O", "O", "O", "O", "Hf", "Ti", "Ti", "Hf", "Ba", "Ba", "Ba", "Ba"], "cell": [[5.778, 0.0, 0.0], [0.0, 5.778, 0.0], [0.000315, 0.0, 8.159659]], "positions": [[1.48122, 1.480787, 8.159056], [4.297213, 1.480911, 0.000576], [1.481102, 4.297089, 8.159083], [4.297095, 4.297213, 0.000603], [0.000935, -1.6e-05, 2.092254], [2.888222, 2.888984, 1.987575], [1.40837, 1.408089, 4.080405], [4.370063, 1.408213, 4.079227], [1.408252, 4.369787, 4.080432], [4.369945, 4.369911, 4.079254], [5.77738, 1.6e-05, 6.067405], [2.890092, 2.889016, 6.172083], [0.0, 0.0, -0.0], [2.889, 2.889, -0.0], [0.000157, 0.0, 4.079829], [2.889157, 2.889, 4.079829], [2.889064, 1.9e-05, 2.039923], [9.3e-05, 2.889019, 2.039907], [2.889251, -1.9e-05, 6.119736], [0.000221, 2.888981, 6.119752]]}}], "superlattice": {"thicknesses_A": {"BaHf₀.₅Ti₀.₅O₃": 22.4, "La₀.₅Y₀.₅LuO₃": 27.2}, "atoms_held": [1, 3, 6, 8, 11, 14, 17, 20, 23, 26, 29, 31, 34, 36, 39, 42, 45, 48, 51, 53, 56, 59, 63, 66, 70, 73, 76, 79, 82, 85, 89, 92, 95, 98, 102, 105, 108, 111, 115, 118], "structure_before_relaxing_A": {"symbols": ["O", "O", "O", "O", "O", "O", "O", "O", "O", "O", "O", "O", "O", "O", "O", "O", "O", "O", "O", "O", "O", "O", "O", "O", "O", "O", "O", "O", "O", "O", "O", "O", "O", "Hf", "Hf", "Hf", "Ti", "Ti", "Ti", "Ti", "Ti", "Hf", "Hf", "Hf", "Ba", "Ba", "Ba", "Ba", "Ba", "Ba", "Ba", "Ba", "Ba", "Ba", "Ba", "O", "O", "O", "O", "O", "O", "O", "O", "O", "O", "O", "O", "O", "O", "O", "O", "O", "O", "O", "O", "O", "O", "O", "O", "O", "O", "O", "O", "O", "O", "O", "O", "O", "O", "O", "O", "O", "O", "O", "Lu", "Lu", "Lu", "Lu", "Lu", "Lu", "Lu", "Lu", "Lu", "Lu", "Lu", "Lu", "Lu", "La", "La", "La", "Y", "Y", "Y", "La", "La", "La", "La", "Y", "Y", "Y"], "cell": [[5.778, 0.0, 0.0], [0.0, 5.778, 0.0], [0.000866, 0.0, 49.64309]], "positions": [[1.481771, 1.480787, 49.642487], [1.48122, 1.480787, 8.159056], [1.481535, 1.480787, 16.318715], [4.297528, 1.480911, 8.160235], [4.297843, 1.480911, 16.319894], [1.481653, 4.297089, 49.642514], [1.481102, 4.297089, 8.159083], [1.481417, 4.297089, 16.318742], [4.29741, 4.297213, 8.160262], [4.297725, 4.297213, 16.319921], [0.000935, 5.777984, 2.092254], [0.00125, 5.777984, 10.251913], [0.001565, 5.777984, 18.411572], [2.888222, 2.888984, 1.987575], [2.888537, 2.888984, 10.147234], [2.888852, 2.888984, 18.306893], [1.40837, 1.408089, 4.080405], [1.408685, 1.408089, 12.240064], [1.409, 1.408089, 20.399723], [4.370063, 1.408213, 4.079227], [4.370378, 1.408213, 12.238886], [4.370693, 1.408213, 20.398545], [1.408252, 4.369787, 4.080432], [1.408567, 4.369787, 12.240091], [1.408882, 4.369787, 20.39975], [4.369945, 4.369911, 4.079254], [4.37026, 4.369911, 12.238913], [4.370575, 4.369911, 20.398572], [5.77738, 1.6e-05, 6.067405], [5.777695, 1.6e-05, 14.227064], [2.890092, 2.889016, 6.172083], [2.890407, 2.889016, 14.331742], [2.890722, 2.889016, 22.491401], [0.0, -0.0, 0.0], [0.000315, -0.0, 8.159659], [0.00063, -0.0, 16.319318], [2.889315, 2.889, 8.159659], [2.88963, 2.889, 16.319318], [0.000157, -0.0, 4.079829], [0.000472, -0.0, 12.239488], [0.000787, -0.0, 20.399147], [2.889157, 2.889, 4.079829], [2.889472, 2.889, 12.239488], [2.889787, 2.889, 20.399147], [2.889064, 1.9e-05, 2.039923], [2.889379, 1.9e-05, 10.199582], [2.889694, 1.9e-05, 18.359241], [9.3e-05, 2.889019, 2.039907], [0.000408, 2.889019, 10.199566], [0.000723, 2.889019, 18.359225], [2.889251, 5.777981, 6.119736], [2.889566, 5.777981, 14.279395], [0.000221, 2.888981, 6.119752], [0.000536, 2.888981, 14.279411], [0.000851, 2.888981, 22.43907], [1.097048, 1.799883, 23.898476], [1.097048, 1.799883, 32.268946], [1.097048, 1.799883, 40.639416], [4.010797, 1.124653, 25.08328], [4.010797, 1.124653, 33.45375], [4.010797, 1.124653, 41.82422], [4.009931, 1.124653, 0.551601], [1.768935, 4.653347, 23.980078], [1.768935, 4.653347, 32.350548], [1.768935, 4.653347, 40.721018], [4.682684, 3.978117, 25.164883], [4.682684, 3.978117, 33.535353], [4.682684, 3.978117, 41.905823], [4.681818, 3.978117, 0.633204], [0.671417, 0.419613, 26.624297], [0.671417, 0.419613, 34.994767], [0.671417, 0.419613, 43.365237], [2.053497, 3.161462, 26.624297], [2.053497, 3.161462, 34.994767], [2.053497, 3.161462, 43.365237], [1.097048, 1.799883, 29.350118], [1.097048, 1.799883, 37.720588], [1.097048, 1.799883, 46.091058], [4.010797, 1.124653, 28.165313], [4.010797, 1.124653, 36.535783], [4.010797, 1.124653, 44.906253], [1.768935, 4.653347, 29.268516], [1.768935, 4.653347, 37.638986], [1.768935, 4.653347, 46.009456], [4.682684, 3.978117, 28.083711], [4.682684, 3.978117, 36.454181], [4.682684, 3.978117, 44.824651], [5.108315, 5.358387, 22.439062], [5.108315, 5.358387, 30.809532], [5.108315, 5.358387, 39.180002], [5.108315, 5.358387, 47.550472], [3.726235, 2.616538, 30.809532], [3.726235, 2.616538, 39.180002], [3.726235, 2.616538, 47.550472], [0.000866, -0.0, 24.531679], [0.000866, -0.0, 32.902149], [0.000866, -0.0, 41.272619], [2.889866, 2.889, 24.531679], [2.889866, 2.889, 32.902149], [2.889866, 2.889, 41.272619], [2.889, 2.889, -0.0], [0.000866, -0.0, 28.716914], [0.000866, -0.0, 37.087384], [0.000866, -0.0, 45.457854], [2.889866, 2.889, 28.716914], [2.889866, 2.889, 37.087384], [2.889866, 2.889, 45.457854], [2.95678, 5.497021, 26.624297], [2.95678, 5.497021, 34.994767], [2.95678, 5.497021, 43.365237], [5.665801, 2.605431, 26.624297], [5.665801, 2.605431, 34.994767], [5.665801, 2.605431, 43.365237], [2.822952, 0.280979, 22.439062], [2.822952, 0.280979, 30.809532], [2.822952, 0.280979, 39.180002], [2.822952, 0.280979, 47.550472], [0.113931, 3.172569, 30.809532], [0.113931, 3.172569, 39.180002], [0.113931, 3.172569, 47.550472]]}, "structure_after_relaxing_A": {"symbols": ["O", "O", "O", "O", "O", "O", "O", "O", "O", "O", "O", "O", "O", "O", "O", "O", "O", "O", "O", "O", "O", "O", "O", "O", "O", "O", "O", "O", "O", "O", "O", "O", "O", "Hf", "Hf", "Hf", "Ti", "Ti", "Ti", "Ti", "Ti", "Hf", "Hf", "Hf", "Ba", "Ba", "Ba", "Ba", "Ba", "Ba", "Ba", "Ba", "Ba", "Ba", "Ba", "O", "O", "O", "O", "O", "O", "O", "O", "O", "O", "O", "O", "O", "O", "O", "O", "O", "O", "O", "O", "O", "O", "O", "O", "O", "O", "O", "O", "O", "O", "O", "O", "O", "O", "O", "O", "O", "O", "O", "Lu", "Lu", "Lu", "Lu", "Lu", "Lu", "Lu", "Lu", "Lu", "Lu", "Lu", "Lu", "Lu", "La", "La", "La", "Y", "Y", "Y", "La", "La", "La", "La", "Y", "Y", "Y"], "cell": [[5.778, 0.0, 0.0], [0.0, 5.778, 0.0], [0.000866, 0.0, 49.64309]], "positions": [[1.091457, 1.687517, 49.112404], [1.48122, 1.480787, 8.159056], [1.468294, 1.487814, 16.305452], [4.297528, 1.480911, 8.160235], [4.290553, 1.483888, 16.340722], [1.654931, 4.610633, 49.092365], [1.481102, 4.297089, 8.159083], [1.476375, 4.301002, 16.288307], [4.29741, 4.297213, 8.160262], [4.290151, 4.297576, 16.329155], [0.137602, 5.774457, 2.044194], [0.00125, 5.777984, 10.251913], [0.041545, 5.74562, 18.405345], [2.767417, 2.889441, 2.067933], [2.888537, 2.888984, 10.147234], [2.814891, 2.904664, 18.293861], [1.429904, 1.357384, 4.147674], [1.408685, 1.408089, 12.240064], [1.420114, 1.373041, 20.482784], [4.383397, 1.388072, 4.05921], [4.370378, 1.408213, 12.238886], [4.372826, 1.435556, 20.262048], [1.387621, 4.334901, 4.14818], [1.408567, 4.369787, 12.240091], [1.41383, 4.402461, 20.541731], [4.372277, 4.35563, 4.061076], [4.37026, 4.369911, 12.238913], [4.287905, 4.423032, 20.374337], [5.757923, -0.011535, 6.071155], [5.777695, 1.6e-05, 14.227064], [2.906219, 2.882137, 6.197133], [2.890407, 2.889016, 14.331742], [3.036142, 2.636295, 22.399075], [-0.061124, -0.003824, -0.096829], [0.000315, 0.0, 8.159659], [-0.007832, 0.005377, 16.322934], [2.889315, 2.889, 8.159659], [2.867458, 2.90017, 16.310905], [0.037376, -0.033183, 4.089955], [0.000472, 0.0, 12.239488], [-0.032306, 0.056558, 20.427768], [2.89766, 2.857798, 4.099185], [2.889472, 2.889, 12.239488], [2.878169, 2.936117, 20.386271], [2.903224, -0.049561, 2.122832], [2.889379, 1.9e-05, 10.199582], [2.873062, 0.019264, 18.340032], [0.011323, 2.833021, 2.11049], [0.000408, 2.889019, 10.199566], [-0.022924, 2.905758, 18.341455], [2.899719, 5.762356, 6.140751], [2.889566, 5.777981, 14.279395], [0.002269, 2.876226, 6.139202], [0.000536, 2.888981, 14.279411], [-0.00744, 2.961283, 22.44398], [0.928739, 1.912153, 24.478264], [1.097048, 1.799883, 32.268946], [1.103053, 1.801256, 40.619693], [3.92183, 1.011914, 24.736075], [4.010797, 1.124653, 33.45375], [4.043937, 1.175284, 41.839638], [3.989534, 1.001836, 0.055398], [1.914668, 4.777912, 24.022097], [1.768935, 4.653347, 32.350548], [1.758357, 4.65872, 40.707742], [4.657564, 3.966299, 25.128603], [4.682684, 3.978117, 33.535353], [4.650566, 4.019937, 41.904282], [4.785768, 3.955472, 0.058961], [0.67606, 0.336546, 26.661888], [0.671417, 0.419613, 34.994767], [0.700787, 0.457332, 43.336714], [2.105611, 3.221368, 26.686389], [2.053497, 3.161462, 34.994767], [2.018805, 3.173627, 43.330767], [1.157485, 1.780583, 29.351083], [1.097048, 1.799883, 37.720588], [1.096247, 1.84602, 46.155615], [4.082089, 1.185549, 28.041244], [4.010797, 1.124653, 36.535783], [4.070333, 1.199483, 44.844087], [1.745466, 4.612966, 29.341408], [1.768935, 4.653347, 37.638986], [1.892676, 4.787089, 45.84207], [4.695799, 4.017237, 28.050168], [4.682684, 3.978117, 36.454181], [4.687028, 4.022573, 44.820873], [5.454764, 5.813577, 22.331932], [5.095062, 5.360503, 30.815832], [5.108315, 5.358387, 39.180002], [5.231945, 5.442424, 47.507279], [3.767586, 2.604011, 30.811029], [3.726235, 2.616538, 39.180002], [3.650618, 2.662982, 47.443679], [0.074694, -0.036374, 24.594337], [0.000866, 0.0, 32.902149], [0.003785, 0.015116, 41.262648], [2.810849, 2.861963, 24.613901], [2.889866, 2.889, 32.902149], [2.874802, 2.899579, 41.262478], [2.939313, 2.912329, -0.115712], [0.012754, 0.001512, 28.729946], [0.000866, 0.0, 37.087384], [0.041042, 0.031756, 45.395465], [2.95461, 2.910332, 28.735581], [2.889866, 2.889, 37.087384], [2.845112, 2.90842, 45.390357], [3.016505, 5.511025, 26.558304], [2.95678, 5.497021, 34.994767], [2.970906, 5.511615, 43.360721], [5.768214, 2.595983, 26.586466], [5.665801, 2.605431, 34.994767], [5.613222, 2.618233, 43.339481], [2.975679, 0.151404, 22.387274], [2.816684, 0.285775, 30.825506], [2.822952, 0.280979, 39.180002], [2.839531, 0.290562, 47.509478], [0.16159, 3.185387, 30.793786], [0.113931, 3.172569, 39.180002], [0.009705, 3.168192, 47.622554]]}}, "run_times": ["r²SCAN relaxation of a strained layer in the DFT code, 4 runs (20 atoms): 58 to 139 s each on 16 vCPUs (AMD EPYC, Intel Xeon).", "r²SCAN bands and permittivity of a strained layer in the DFT code, 2 runs (20 atoms): 69 to 250 s each on 16 vCPUs (AMD EPYC, Intel Xeon).", "r²SCAN, HSE06, dielectric-dependent hybrid and spin–orbit levels of a strained layer in the DFT code, 2 runs (20 atoms): 243 to 484 s each on 16 vCPUs (Intel Xeon).", "r²SCAN relaxation of the superlattice (120 atoms): 730 s on 16 vCPUs (Intel Xeon)."]}